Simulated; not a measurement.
{"material": "amorphous In₀.₉P₀.₁O₁.₆ on Si", "family": "amorphous insulators on silicon, germanium and other cubic channels", "design": {"channel": "Si", "host": "In", "guest": "P", "share": 0.1, "nitrogen": 0}, "what": "one cell of amorphous In₀.₉P₀.₁O₁.₆", "formula": "In40O70P4", "method": "Quenched from the melt with the learned potential PET-MAD, which also gave the vibrations, and relaxed with its cell in r²SCAN (our DFT code). The gap with vibrations is from one snapshot, so its difference from the gap at rest is noisy. A gap is at Γ. It passes over one filled level for every 20 anions, and up to as many empty ones that are spread over fewer than ten atoms. The optical permittivity is from r²SCAN in VASP.", "check_against_measurements": {"summary": "This method failed its check, against internal photoemission from one group on 12 channels and photoemission from seven groups on silicon. Between channels, a change in the insulator's conduction edge over the channel's valence edge was 0.68 eV off (root mean square), where 0.5 was allowed and predicting no change gives 0.70. A change of insulator was 0.69 eV off for electrons, against 0.64, and 0.87 for holes, against 0.92. Without silica, both were about twice as far off as predicting no change. Against internal photoemission, the conduction edges of insulators other than silica lay 0.5 eV too low on silicon, on average, and 0.5 eV too high on germanium. Barriers for holes were 0.7 eV too high on average, and Al₂O₃'s and HfO₂'s on silicon 0.9 to 2.3 eV too high. Nine of the alloy channels weren't compared, SiGe among them. The channel's gap, which the barrier for electrons subtracts, is unchecked, as are the density, the permittivity and the bonds.", "properties": {}}, "caveats": ["By our own rule, a cell is partly crystallised if its cations' strongest Bragg peak is over half a perfect crystal's. Glassy ones have 0.15 to 0.4 of it, and some lie between.", "The hybrid's gaps of these glasses can miss those of real films by about 2 eV either way. Silica's is 9.9 eV against a measured 8.9 (Afanas'ev and Stesmans, 2000)."], "quench_ps": 13.8, "partly_crystallised": false, "density_g_cm3": 6.5, "optical_permittivity_zz": 4.326, "gap_ev": {"r2scan": 1.446, "hse06": 2.451, "dielectric_dependent_pbe0": 3.003, "dielectric_dependent_pbe0_with_vibrations": 2.855}, "cations": {"In": {"anions_around": 5.65, "median_bond_angstrom": 2.174}, "P": {"anions_around": 4.0, "median_bond_angstrom": 1.539}}, "largest_force_left_ev_angstrom": 0.026, "structure_from_learned_potential": {"lattice_angstrom": [[11.637, 0.0, 0.0], [0.0, 11.637, 0.0], [0.0, 0.0, 11.637]], "sites_fractional": [["In", 0.54, 0.389, 0.9645], ["In", 0.0474, 0.9016, 0.5457], ["In", 0.9039, 0.1605, 0.4505], ["In", 0.1233, 0.3111, 0.4899], ["In", 0.7309, 0.2891, 0.7532], ["O", 0.4718, 0.2869, 0.683], ["O", 0.2961, 0.2656, 0.5627], ["O", 0.9271, 0.2454, 0.1567], ["In", 0.6976, 0.5692, 0.161], ["O", 0.5745, 0.7579, 0.713], ["O", 0.9712, 0.8259, 0.169], ["O", 0.4558, 0.5681, 0.0268], ["In", 0.6764, 0.0837, 0.9332], ["O", 0.7328, 0.7544, 0.2193], ["O", 0.1389, 0.6134, 0.1106], ["O", 0.6938, 0.9368, 0.3539], ["O", 0.8647, 0.511, 0.094], ["O", 0.0785, 0.2081, 0.8915], ["O", 0.9858, 0.549, 0.2951], ["In", 0.4419, 0.4676, 0.6836], ["O", 0.0839, 0.1476, 0.4123], ["In", 0.5939, 0.6571, 0.8623], ["In", 0.7576, 0.0129, 0.6586], ["In", 0.473, 0.717, 0.5626], ["O", 0.0658, 0.051, 0.1445], ["O", 0.1409, 0.3678, 0.1328], ["In", 0.7351, 0.6926, 0.6222], ["O", 0.4432, 0.2556, 0.2207], ["O", 0.7653, 0.1056, 0.102], ["In", 0.1745, 0.0522, 0.291], ["O", 0.135, 0.9895, 0.6795], ["In", 0.4878, 0.9092, 0.7727], ["In", 0.6479, 0.8299, 0.0641], ["O", 0.2318, 0.3658, 0.3577], ["O", 0.3649, 0.8562, 0.6467], ["O", 0.2693, 0.1542, 0.0904], ["O", 0.081, 0.7306, 0.6001], ["In", 0.6791, 0.4583, 0.4883], ["O", 0.9391, 0.8127, 0.429], ["In", 0.3136, 0.3315, 0.1252], ["O", 0.5291, 0.6236, 0.2274], ["In", 0.1499, 0.6419, 0.937], ["O", 0.1896, 0.9191, 0.4222], ["In", 0.9689, 0.6526, 0.1385], ["In", 0.9207, 0.4202, 0.6169], ["O", 0.063, 0.4983, 0.8681], ["O", 0.5794, 0.1151, 0.3282], ["O", 0.5075, 0.0781, 0.0254], ["O", 0.36, 0.5846, 0.5716], ["In", 0.5759, 0.7898, 0.321], ["In", 0.3636, 0.8622, 0.0387], ["O", 0.1749, 0.652, 0.3673], ["O", 0.9663, 0.7031, 0.953], ["O", 0.88, 0.0658, 0.283], ["O", 0.5935, 0.5472, 0.6098], ["O", 0.5518, 0.4913, 0.8245], ["In", 0.3565, 0.9698, 0.5016], ["P", 0.8328, 0.1578, 0.1976], ["O", 0.6137, 0.03, 0.7665], ["O", 0.7672, 0.2404, 0.2802], ["O", 0.4136, 0.8099, 0.4069], ["O", 0.2371, 0.6976, 0.7941], ["O", 0.3494, 0.7094, 0.1529], ["O", 0.7642, 0.3254, 0.5833], ["O", 0.5209, 0.891, 0.1754], ["P", 0.6329, 0.0363, 0.4185], ["O", 0.2678, 0.4557, 0.7383], ["O", 0.3785, 0.3229, 0.9607], ["In", 0.862, 0.8177, 0.8481], ["In", 0.3825, 0.2764, 0.3978], ["In", 0.0076, 0.1033, 0.7555], ["O", 0.3982, 0.0893, 0.6341], ["O", 0.9428, 0.334, 0.4281], ["O", 0.3424, 0.098, 0.3627], ["O", 0.7805, 0.6554, 0.8011], ["O", 0.751, 0.9176, 0.9534], ["O", 0.1943, 0.8271, 0.9752], ["In", 0.1703, 0.5087, 0.2585], ["In", 0.4438, 0.0655, 0.2006], ["In", 0.2644, 0.7882, 0.3086], ["In", 0.8859, 0.5387, 0.9035], ["O", 0.2907, 0.9334, 0.1953], ["O", 0.3545, 0.499, 0.2037], ["O", 0.3451, 0.9716, 0.8761], ["P", 0.4232, 0.5992, 0.1484], ["O", 0.6407, 0.2555, 0.8968], ["O", 0.8559, 0.4104, 0.7872], ["O", 0.6297, 0.4073, 0.1122], ["O", 0.5379, 0.3574, 0.4227], ["O", 0.6899, 0.663, 0.0109], ["O", 0.2872, 0.2084, 0.7727], ["In", 0.1984, 0.599, 0.6462], ["In", 0.0878, 0.2099, 0.0671], ["In", 0.2161, 0.8736, 0.7832], ["In", 0.363, 0.1435, 0.9335], ["O", 0.8234, 0.1311, 0.7834], ["O", 0.7292, 0.4681, 0.3138], ["O", 0.7245, 0.0994, 0.4929], ["O", 0.929, 0.0449, 0.5845], ["O", 0.5472, 0.9818, 0.4996], ["O", 0.8203, 0.8482, 0.6737], ["O", 0.506, 0.8092, 0.9366], ["In", 0.8529, 0.8748, 0.2915], ["In", 0.6063, 0.3205, 0.2632], ["O", 0.6313, 0.7243, 0.4743], ["O", 0.8425, 0.5691, 0.537], ["In", 0.0505, 0.9135, 0.0357], ["In", 0.8917, 0.4005, 0.2643], ["In", 0.0048, 0.6415, 0.4581], ["In", 0.1434, 0.3493, 0.8002], ["O", 0.0789, 0.4896, 0.5526], ["P", 0.3649, 0.211, 0.6648], ["O", 0.9947, 0.9443, 0.8693], ["O", 0.0441, 0.2761, 0.6583]]}, "structure_after_r2scan": {"lattice_angstrom": [[11.025, 0.581, 0.035], [0.581, 11.869, -0.087], [0.035, -0.087, 11.425]], "sites_fractional": [["In", 0.4832, 0.3845, 0.9447], ["In", 0.0152, 0.9107, 0.5591], ["In", 0.8602, 0.2064, 0.4672], ["In", 0.1188, 0.3214, 0.4884], ["In", 0.7226, 0.3081, 0.7867], ["O", 0.5064, 0.2543, 0.6547], ["O", 0.3006, 0.2551, 0.5663], ["O", 0.8699, 0.2394, 0.155], ["In", 0.7038, 0.5281, 0.1021], ["O", 0.5966, 0.7462, 0.6858], ["O", 0.0318, 0.8178, 0.2077], ["O", 0.4039, 0.5667, 0.0149], ["In", 0.6512, 0.0767, 0.9586], ["O", 0.7796, 0.753, 0.1882], ["O", 0.1496, 0.5773, 0.1199], ["O", 0.686, 0.9275, 0.3452], ["O", 0.8912, 0.509, 0.0867], ["O", 0.1142, 0.2007, 0.8906], ["O", 0.9965, 0.5594, 0.3108], ["In", 0.4765, 0.4364, 0.6232], ["O", 0.0432, 0.1964, 0.3884], ["In", 0.6653, 0.5972, 0.7776], ["In", 0.7592, 0.0564, 0.6812], ["In", 0.4656, 0.7215, 0.5484], ["O", 0.0312, 0.0423, 0.1246], ["O", 0.078, 0.3426, 0.1511], ["In", 0.7549, 0.7655, 0.5791], ["O", 0.441, 0.2424, 0.2248], ["O", 0.7075, 0.1026, 0.136], ["In", 0.1374, 0.07, 0.2793], ["O", 0.1517, 0.9965, 0.6571], ["In", 0.4953, 0.9017, 0.7638], ["In", 0.6704, 0.7996, 0.0338], ["O", 0.236, 0.3663, 0.3482], ["O", 0.3606, 0.8516, 0.6465], ["O", 0.2343, 0.1517, 0.1186], ["O", 0.0859, 0.7461, 0.62], ["In", 0.7204, 0.5188, 0.4494], ["O", 0.9003, 0.8122, 0.4479], ["In", 0.2687, 0.3174, 0.1592], ["O", 0.5506, 0.6318, 0.1742], ["In", 0.203, 0.6293, 0.957], ["O", 0.1397, 0.9376, 0.4136], ["In", 0.9688, 0.6574, 0.155], ["In", 0.9131, 0.4348, 0.6321], ["O", 0.0953, 0.5115, 0.862], ["O", 0.524, 0.0744, 0.387], ["O", 0.471, 0.0637, 0.0321], ["O", 0.3744, 0.582, 0.5558], ["In", 0.572, 0.7854, 0.299], ["In", 0.378, 0.8723, 0.0326], ["O", 0.1854, 0.6747, 0.3931], ["O", 0.981, 0.7232, 0.9766], ["O", 0.8692, 0.0647, 0.2918], ["O", 0.6325, 0.5204, 0.6053], ["O", 0.5703, 0.4519, 0.8062], ["In", 0.2995, 0.9757, 0.5167], ["P", 0.7928, 0.1548, 0.2181], ["O", 0.6161, 0.0204, 0.7864], ["O", 0.724, 0.2305, 0.3148], ["O", 0.4032, 0.8288, 0.4024], ["O", 0.2586, 0.6888, 0.7985], ["O", 0.3412, 0.7092, 0.1731], ["O", 0.7869, 0.3034, 0.615], ["O", 0.5318, 0.8824, 0.1575], ["P", 0.629, 0.0037, 0.4471], ["O", 0.3127, 0.4425, 0.7308], ["O", 0.3154, 0.326, 0.9786], ["In", 0.8859, 0.8311, 0.8374], ["In", 0.3995, 0.243, 0.4068], ["In", 0.0257, 0.1284, 0.7415], ["O", 0.4143, 0.0712, 0.6221], ["O", 0.9038, 0.3814, 0.4387], ["O", 0.2998, 0.0999, 0.3713], ["O", 0.8354, 0.6795, 0.7703], ["O", 0.7749, 0.9202, 0.9682], ["O", 0.2175, 0.8056, 0.989], ["In", 0.1994, 0.534, 0.2914], ["In", 0.4281, 0.0542, 0.2137], ["In", 0.2349, 0.8104, 0.3024], ["In", 0.9141, 0.5671, 0.905], ["O", 0.2816, 0.9416, 0.1919], ["O", 0.39, 0.5015, 0.2241], ["O", 0.3264, 0.9687, 0.8698], ["P", 0.4199, 0.5999, 0.1443], ["O", 0.6078, 0.2411, 0.9041], ["O", 0.8303, 0.4492, 0.8002], ["O", 0.5963, 0.3985, 0.0899], ["O", 0.5149, 0.3686, 0.4354], ["O", 0.7111, 0.6312, 0.9593], ["O", 0.3239, 0.2067, 0.7761], ["In", 0.2149, 0.5912, 0.659], ["In", 0.0399, 0.2001, 0.0572], ["In", 0.207, 0.8618, 0.7804], ["In", 0.3143, 0.1333, 0.9446], ["O", 0.842, 0.1499, 0.8145], ["O", 0.7309, 0.4656, 0.2779], ["O", 0.7117, 0.0864, 0.502], ["O", 0.9296, 0.0807, 0.5869], ["O", 0.6014, 0.9209, 0.5421], ["O", 0.8443, 0.8906, 0.6687], ["O", 0.5206, 0.8097, 0.9223], ["In", 0.8647, 0.8835, 0.2828], ["In", 0.5769, 0.3577, 0.2626], ["O", 0.6337, 0.6921, 0.4387], ["O", 0.8505, 0.5987, 0.5456], ["In", 0.0549, 0.8904, 0.0377], ["In", 0.9283, 0.4037, 0.2527], ["In", 0.0141, 0.6522, 0.4754], ["In", 0.1834, 0.354, 0.8108], ["O", 0.0895, 0.4944, 0.5623], ["P", 0.3903, 0.195, 0.6583], ["O", 0.0318, 0.9324, 0.8563], ["O", 0.06, 0.2956, 0.6705]]}, "run_times": ["r²SCAN and HSE06 on the channel's crystal in our DFT code (8 atoms): 26 s on 16 vCPUs (Intel Xeon).", "melt, quench and vibrations of the glass with PET-MAD, 6 runs (114 atoms): 1,797 to 3,970 s each on 4 vCPUs (AMD EPYC).", "r²SCAN relaxation of the glass in our DFT code, 6 runs (114 atoms): 369 to 705 s each on 16 vCPUs (AMD EPYC, Intel Xeon).", "levels of the glass in our DFT code, once with HSE06 and twice with dielectric-dependent PBE0, 6 runs (114 atoms): 285 to 582 s each on 16 vCPUs (AMD EPYC).", "melt and quench of the insulator on the channel with PET-MAD, 10 runs (234 atoms): 778 to 1,244 s each on 16 vCPUs (AMD EPYC).", "r²SCAN relaxation of the stack in our DFT code, 10 runs (234 atoms): 171 to 320 s each on 16 vCPUs (AMD EPYC, Intel Xeon)."]}